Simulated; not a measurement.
{"material": "amorphous Hf₆₂La₃₀Ta₈ oxide", "nominal_atomic_percent": {"Hf": 21.45, "La": 10.38, "O": 65.4, "Ta": 2.77}, "how_its_cells_were_made": "The learned potential PET-MAD-S 1.6 cooled 6 melts of about 102 atoms (starting temperature 4400 to 4500 K) at 97 to 99 K/ps, with its pressure corrected to DFT's, to 45% of their starting temperature, and then to 300 K in a few ps. VASP, in r²SCAN+rVV10 without spin, then relaxed each glass's atoms and volume at 0 K. Springs kept the hot anions from pairing. So fast a quench leaves more disorder than a real glass has, and the composition may really crystallise or unmix.", "cells": 6, "density": {"method": "The volume that VASP's r²SCAN+rVV10 gave after the learned potential's quench.", "known_error": "It was 4% from the measured density (root mean square) in 45 oxide glasses and dense films.", "g_per_cm3": 8.23}, "thermal_conductivity": {"method": "Calculated by the harmonic theory of Allen and Feldman, in r²SCAN+rVV10 without spin, by our plane-wave PAW DFT code. That relaxed each cell's atoms again at its volume, to 0.003 eV/Å, and found its force constants by perturbation theory, at 500 eV and Γ. They were interpolated to 4×4×4 wavevectors, with the long-ranged forces of the Born charges. A mode's diffusivity sums its couplings to the others by the heat flux, and we gave that sum's delta function a Gaussian's standard deviation of 0.97 to 1.1 meV, which is four spacings of the lower half of the modes. The modes have Bose–Einstein statistics, and the structure is frozen at every temperature. Anharmonicity, the long free paths of sound waves, any electrons' heat and a film's interfaces are left out.", "known_error": "It usually reads low, and it failed its check on films. For about 55 bulk oxide glasses at room temperature, it gave a median 0.8 of the measured value, and 0.65 to 1.1 for eight in ten. About a quarter of those were measured as diffusivities, which we multiplied by our own heat capacities. For 19 oxide and nitride films the median was 0.8 too, but that range was 0.5 to 1.6, and it predicted the changes between one laboratory's films no better than assuming none. In–Zn and In–Ga–Zn oxides read 0.45 to 0.75, and no oxide of Hf or Zr could be checked. Other temperatures are nearly unchecked, and the cold values can be much lower still, as Si₃N₄'s was at 100 K.", "numerical_tests": "In tests on three to fourteen oxide cells each, other k-points, a higher cutoff or HSE06 moved the value at 300 K by under 2%. Twice the atoms moved Al₂O₃'s by 2%, and SiO₂'s by −1 ± 8%. VASP's force constants, with our own sum, agreed within 3% in two cells.", "cautions": ["Some of these results are doubtful; see the notes after them."], "at_300_k_w_per_m_k": 0.764, "its_standard_error_over_the_cells": 0.006, "by_cell_at_300_k_w_per_m_k": {"1": 0.79, "2": 0.771, "3": 0.758, "4": 0.762, "5": 0.754, "6": 0.752}, "thermal_diffusivity_at_300_k_mm2_per_s": 0.325, "by_temperature_w_per_m_k": {"100 K": 0.399, "150 K": 0.538, "200 K": 0.64, "250 K": 0.713, "300 K": 0.764, "400 K": 0.828, "500 K": 0.863, "600 K": 0.884}, "notes_on_the_results": {"cautions": ["In cells 1, 3 and 5, some interpolated modes away from Γ are imaginary, and are left out."]}}, "minimum_thermal_conductivity": {"method": "Cahill and Pohl's formula, for comparison, with the speeds of sound from Voigt's averages of VASP's r²SCAN+rVV10 elastic constants. For those a learned potential proposed how the ions follow a strain.", "known_error": "For about 75 oxides and nitrides, the value at 300 K was a median 1.0 times the measured one, and 0.7 to 1.6 for eight in ten. Such cells' Young's moduli average about a fifth under the measured ones, so the speeds are probably a tenth low.", "longitudinal_and_transverse_speeds_km_per_s": [4.36, 2.31], "at_300_k_w_per_m_k": 0.8, "at_high_temperature_w_per_m_k": 0.87}, "thermodynamics": {"method": "Our harmonic sums over the same r²SCAN+rVV10 modes of our DFT code, at constant volume.", "known_error": "They weren't checked against measurements. They leave out anharmonicity, expansion, the glass transition and the configurational entropy.", "heat_capacity_j_per_g_k": {"100 K": 0.13, "150 K": 0.187, "200 K": 0.231, "250 K": 0.263, "300 K": 0.286, "400 K": 0.315, "500 K": 0.331, "600 K": 0.34}, "vibrational_entropy_at_300_k_j_per_k_and_mole_of_atoms": 22.1, "zero_point_energy_mev_per_atom": 62.8}, "vibrations": {"method": "Our sums over the same harmonic r²SCAN+rVV10 modes and Allen–Feldman diffusivities of our DFT code, with the cells pooled. A participation ratio is 1 where all atoms share a mode's energy equally.", "known_error": "They weren't checked against measurements. In four cells of various glasses, VASP's wavenumbers agreed within about 5 cm⁻¹ (root mean square). So small a cell describes the lowest band poorly, and overstates a localised mode's participation ratio.", "columns": ["per cent of the modes", "their mean diffusivity in mm²/s", "per cent of the conductivity at 300 K", "their mean participation ratio at Γ", "per cent of the infrared intensity at Γ, by the Born charges of every cell"], "by_wavenumber_per_cm": {"0 to 50": [2.6, 0.715, 7.2, 0.2, 0.2], "50 to 100": [9.9, 0.445, 17.1, 0.25, 1.0], "100 to 150": [11.2, 0.37, 15.9, 0.29, 2.5], "150 to 200": [9.6, 0.304, 10.9, 0.34, 4.6], "200 to 250": [8.3, 0.228, 6.8, 0.35, 6.3], "250 to 300": [7.1, 0.25, 6.1, 0.33, 14.7], "300 to 350": [6.9, 0.296, 6.6, 0.32, 16.6], "350 to 400": [7.1, 0.315, 6.8, 0.32, 14.5], "400 to 450": [6.9, 0.306, 5.9, 0.31, 10.0], "450 to 500": [6.4, 0.291, 4.8, 0.3, 7.7], "500 to 550": [5.8, 0.281, 3.9, 0.27, 6.6], "550 to 600": [5.0, 0.28, 3.0, 0.26, 6.0], "600 to 650": [3.7, 0.283, 2.1, 0.24, 2.6], "650 to 700": [3.1, 0.278, 1.5, 0.22, 2.8], "700 to 750": [2.8, 0.224, 1.0, 0.18, 1.7], "750 to 800": [2.2, 0.122, 0.4, 0.13, 1.3], "800 to 850": [1.2, 0.047, 0.1, 0.07, 0.8], "850 to 900": [0.2, 0.008, 0.0, 0.04, 0.1]}}, "dielectric_response": {"method": "Perturbation theory in r²SCAN+rVV10 by our DFT code, on a shifted 2×2×2 mesh, with the ions' part from the harmonic modes at Γ. One soft mode can dominate that part in a cell, so these are medians over every cell.", "known_error": "These weren't themselves checked against measurements. In 356 oxide cells both constants were a median 2% above those of a method in VASP, whose static constant erred by about 25% against measured oxides. That one was 1.6 to 1.8 times too high for five of nine films with much La or Zr, and only 0.4 to 0.6 of the four highest measured constants, those of Nb₂O₅, SrTa₂O₆, LaLuO₃ and a bismuth borate.", "electronic_dielectric_constant": 4.26, "static_dielectric_constant": 21.4, "mean_born_charges_e": {"Hf": 4.91, "La": 4.24, "O": -2.51, "Ta": 5.43}}, "run_times": ["r²SCAN+rVV10 relaxation, perturbation theory with a field and Allen–Feldman sums in our DFT code, 6 runs (96 to 104 atoms): 753 to 992 s each on 16 vCPUs (AMD EPYC)."]}